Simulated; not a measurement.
{"series": "Ions by the loss of X from HfF2X2, in the gas", "what_changes": "the ligand X", "about": "These values are gathered from the members' own records, and the series may have further members that aren't given here. A pair of members is compared in the methods that have both. The methods disagree on it if two put it in opposite orders, each by more than any stated margin, and it's otherwise too close to tell if one is within that margin. Signs are counted likewise. A percentage is null where the mean size is within the margin. Agreement between methods doesn't show that they're right.", "quantities": [{"quantity": "the threshold at 0 K of dissociative attachment, with the electron on what is lost, in eV", "methods_and_checks": ["A threshold is the least energy that an electron has to bring for the parts at rest, with no barrier or resonance calculated, and a negative one means that the step gives out energy. Single points in PySCF, in a triple-zeta basis with diffuse functions (quadruple zeta for CCSD(T)), on ωB97X-D3(BJ) structures, with a shared spin–orbit shift and, unless the value is vertical, zero-point energy. A member may never have been made. Each ion has the lowest form that any start reached. Other isomers weren't searched for, and may lie lower. Thresholds of attachment aren't checked against measurements."], "members": [{"member": "e⁻ + HfCp2F2 → HfCpF2 + Cp⁻ (X = Cp)", "ωB97M-V": 2.27, "PBE0-D3(BJ)": 2.13, "r²SCAN-D4": 2.12, "B2GP-PLYP-D3(BJ)": 2.31}, {"member": "e⁻ + HfH2F2 → HfHF2 + H⁻ (X = H)", "ωB97M-V": 2.7, "PBE0-D3(BJ)": 2.71, "r²SCAN-D4": 2.64, "B2GP-PLYP-D3(BJ)": 2.85, "CCSD(T)": 2.71}, {"member": "e⁻ + HfF2Cl2 → HfF2Cl + Cl⁻ (X = Cl)", "ωB97M-V": 1.71, "PBE0-D3(BJ)": 1.69, "r²SCAN-D4": 1.72, "B2GP-PLYP-D3(BJ)": 1.77, "CCSD(T)": 1.73}, {"member": "e⁻ + HfF2(NMe2)2 → HfF2(NMe2) + NMe2⁻ (X = NMe2, dimethylamido)", "ωB97M-V": 3.58, "PBE0-D3(BJ)": 3.47, "r²SCAN-D4": 3.38, "B2GP-PLYP-D3(BJ)": 3.64}, {"member": "e⁻ + HfF2(OH)2 → HfF2(OH) + OH⁻ (X = OH, hydroxo)", "ωB97M-V": 4.06, "PBE0-D3(BJ)": 3.99, "r²SCAN-D4": 3.99, "B2GP-PLYP-D3(BJ)": 4.02, "CCSD(T)": 3.99}], "agreement": {"margin": 0.05, "all methods": {"on_each_member's_sign": {"agree": 5, "disagree": 0}, "on_each_pair's_order": {"agree": 10, "disagree": 0}}, "PBE0-D3(BJ) against ωB97M-V": {"on_each_member's_sign": {"agree": 5, "disagree": 0}, "on_each_pair's_order": {"agree": 10, "disagree": 0}, "mean_difference": -0.066, "mean_absolute_difference_as_percent_of_the_mean_size": 2.4, "mean_absolute_difference_in_changes_between_members_as_percent_of_their_mean_size": 6.5}, "r²SCAN-D4 against ωB97M-V": {"on_each_member's_sign": {"agree": 5, "disagree": 0}, "on_each_pair's_order": {"agree": 10, "disagree": 0}, "mean_difference": -0.094, "mean_absolute_difference_as_percent_of_the_mean_size": 3.4, "mean_absolute_difference_in_changes_between_members_as_percent_of_their_mean_size": 8.5}, "B2GP-PLYP-D3(BJ) against ωB97M-V": {"on_each_member's_sign": {"agree": 5, "disagree": 0}, "on_each_pair's_order": {"agree": 10, "disagree": 0}, "mean_difference": 0.054, "mean_absolute_difference_as_percent_of_the_mean_size": 2.4, "mean_absolute_difference_in_changes_between_members_as_percent_of_their_mean_size": 6.7}, "CCSD(T) against ωB97M-V": {"on_each_member's_sign": {"agree": 3, "disagree": 0}, "on_each_pair's_order": {"agree": 3, "disagree": 0}, "mean_difference": -0.0133, "mean_absolute_difference_as_percent_of_the_mean_size": 1.2, "mean_absolute_difference_in_changes_between_members_as_percent_of_their_mean_size": 3.8}}}, {"quantity": "the threshold at 0 K of dissociative ionisation, in eV", "methods_and_checks": ["A threshold is the least energy that an electron has to bring for the parts at rest, with no barrier or resonance calculated, and a negative one means that the step gives out energy. Single points in PySCF, in a triple-zeta basis with diffuse functions (quadruple zeta for CCSD(T)), on ωB97X-D3(BJ) structures, with a shared spin–orbit shift and, unless the value is vertical, zero-point energy. A member may never have been made. Each ion has the lowest form that any start reached. Other isomers weren't searched for, and may lie lower. The check that follows covers only the members that are marked as within it. On 16 measured thresholds of dissociative ionisation (of halomethanes, three hydrides and three carbonyls), ωB97M-V is off by a mean of 0.25 eV (2.1%), which passes the limit of 3% that was set beforehand, as do its trends."], "members": [{"member": "e⁻ + HfCp2F2 → HfCpF2⁺ + Cp + 2 e⁻ (X = Cp)", "ωB97M-V": 10.74, "PBE0-D3(BJ)": 10.61, "r²SCAN-D4": 10.63, "B2GP-PLYP-D3(BJ)": 10.87}, {"member": "e⁻ + HfH2F2 → HfHF2⁺ + H + 2 e⁻ (X = H)", "ωB97M-V": 11.12, "PBE0-D3(BJ)": 10.99, "r²SCAN-D4": 11.04, "B2GP-PLYP-D3(BJ)": 11.05, "CCSD(T)": 11.11}, {"member": "e⁻ + HfF2Cl2 → HfF2Cl⁺ + Cl + 2 e⁻ (X = Cl)", "ωB97M-V": 13.22, "PBE0-D3(BJ)": 13.17, "r²SCAN-D4": 13.25, "B2GP-PLYP-D3(BJ)": 13.24, "CCSD(T)": 13.22}, {"member": "e⁻ + HfF2(NMe2)2 → HfF2(NMe2)⁺ + NMe2 + 2 e⁻ (X = NMe2, dimethylamido)", "ωB97M-V": 10.85, "PBE0-D3(BJ)": 10.71, "r²SCAN-D4": 10.64, "B2GP-PLYP-D3(BJ)": 10.91}, {"member": "e⁻ + HfF2(OH)2 → HfF2(OH)⁺ + OH + 2 e⁻ (X = OH, hydroxo)", "ωB97M-V": 13.17, "PBE0-D3(BJ)": 13.02, "r²SCAN-D4": 13.07, "B2GP-PLYP-D3(BJ)": 13.21, "CCSD(T)": 13.22}], "agreement": {"margin": 0.05, "all methods": {"on_each_member's_sign": {"agree": 5, "disagree": 0}, "on_each_pair's_order": {"agree": 8, "disagree": 0, "too_close_to_tell": 2}}, "PBE0-D3(BJ) against ωB97M-V": {"on_each_member's_sign": {"agree": 5, "disagree": 0}, "on_each_pair's_order": {"agree": 9, "disagree": 0, "too_close_to_tell": 1}, "mean_difference": -0.12, "mean_absolute_difference_as_percent_of_the_mean_size": 1.0, "mean_absolute_difference_in_changes_between_members_as_percent_of_their_mean_size": 2.9}, "r²SCAN-D4 against ωB97M-V": {"on_each_member's_sign": {"agree": 5, "disagree": 0}, "on_each_pair's_order": {"agree": 8, "disagree": 0, "too_close_to_tell": 2}, "mean_difference": -0.094, "mean_absolute_difference_as_percent_of_the_mean_size": 0.9, "mean_absolute_difference_in_changes_between_members_as_percent_of_their_mean_size": 7.0}, "B2GP-PLYP-D3(BJ) against ωB97M-V": {"on_each_member's_sign": {"agree": 5, "disagree": 0}, "on_each_pair's_order": {"agree": 8, "disagree": 0, "too_close_to_tell": 2}, "mean_difference": 0.036, "mean_absolute_difference_as_percent_of_the_mean_size": 0.5, "mean_absolute_difference_in_changes_between_members_as_percent_of_their_mean_size": 6.0}, "CCSD(T) against ωB97M-V": {"on_each_member's_sign": {"agree": 3, "disagree": 0}, "on_each_pair's_order": {"agree": 2, "disagree": 0, "too_close_to_tell": 1}, "mean_difference": 0.0133, "mean_absolute_difference_as_percent_of_the_mean_size": 0.2, "mean_absolute_difference_in_changes_between_members_as_percent_of_their_mean_size": 2.9}}}, {"quantity": "the threshold at 0 K of dissociative attachment, with the electron on what remains, in eV", "methods_and_checks": ["A threshold is the least energy that an electron has to bring for the parts at rest, with no barrier or resonance calculated, and a negative one means that the step gives out energy. Single points in PySCF, in a triple-zeta basis with diffuse functions (quadruple zeta for CCSD(T)), on ωB97X-D3(BJ) structures, with a shared spin–orbit shift and, unless the value is vertical, zero-point energy. A member may never have been made. Each ion has the lowest form that any start reached. Other isomers weren't searched for, and may lie lower. Thresholds of attachment aren't checked against measurements."], "members": [{"member": "e⁻ + HfCp2F2 → HfCpF2⁻ + Cp (X = Cp)", "ωB97M-V": 3.59, "PBE0-D3(BJ)": 3.44, "r²SCAN-D4": 3.41, "B2GP-PLYP-D3(BJ)": 3.6}, {"member": "e⁻ + HfH2F2 → HfHF2⁻ + H (X = H)", "ωB97M-V": 2.6, "PBE0-D3(BJ)": 2.5, "r²SCAN-D4": 2.59, "B2GP-PLYP-D3(BJ)": 2.48, "CCSD(T)": 2.43}, {"member": "e⁻ + HfF2Cl2 → HfF2Cl⁻ + Cl (X = Cl)", "ωB97M-V": 4.0, "PBE0-D3(BJ)": 4.05, "r²SCAN-D4": 4.22, "B2GP-PLYP-D3(BJ)": 4.0, "CCSD(T)": 3.87}, {"member": "e⁻ + HfF2(NMe2)2 → HfF2(NMe2)⁻ + NMe2 (X = NMe2, dimethylamido)", "ωB97M-V": 3.31, "PBE0-D3(BJ)": 3.23, "r²SCAN-D4": 3.22, "B2GP-PLYP-D3(BJ)": 3.36}, {"member": "e⁻ + HfF2(OH)2 → HfF2(OH)⁻ + OH (X = OH, hydroxo)", "ωB97M-V": 4.82, "PBE0-D3(BJ)": 4.7, "r²SCAN-D4": 4.83, "B2GP-PLYP-D3(BJ)": 4.81, "CCSD(T)": 4.73}], "agreement": {"margin": 0.05, "all methods": {"on_each_member's_sign": {"agree": 5, "disagree": 0}, "on_each_pair's_order": {"agree": 10, "disagree": 0}}, "PBE0-D3(BJ) against ωB97M-V": {"on_each_member's_sign": {"agree": 5, "disagree": 0}, "on_each_pair's_order": {"agree": 10, "disagree": 0}, "mean_difference": -0.08, "mean_absolute_difference_as_percent_of_the_mean_size": 2.7, "mean_absolute_difference_in_changes_between_members_as_percent_of_their_mean_size": 8.6}, "r²SCAN-D4 against ωB97M-V": {"on_each_member's_sign": {"agree": 5, "disagree": 0}, "on_each_pair's_order": {"agree": 10, "disagree": 0}, "mean_difference": -0.01, "mean_absolute_difference_as_percent_of_the_mean_size": 2.8, "mean_absolute_difference_in_changes_between_members_as_percent_of_their_mean_size": 17.5}, "B2GP-PLYP-D3(BJ) against ωB97M-V": {"on_each_member's_sign": {"agree": 5, "disagree": 0}, "on_each_pair's_order": {"agree": 10, "disagree": 0}, "mean_difference": -0.014, "mean_absolute_difference_as_percent_of_the_mean_size": 1.0, "mean_absolute_difference_in_changes_between_members_as_percent_of_their_mean_size": 7.0}, "CCSD(T) against ωB97M-V": {"on_each_member's_sign": {"agree": 3, "disagree": 0}, "on_each_pair's_order": {"agree": 3, "disagree": 0}, "mean_difference": -0.13, "mean_absolute_difference_as_percent_of_the_mean_size": 3.4, "mean_absolute_difference_in_changes_between_members_as_percent_of_their_mean_size": 3.6}}}]}